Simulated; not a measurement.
{"formula": "InGa2Te3", "space_group": "C2/m", "property": "refractive index and optical absorption", "method": {"name": "r²SCAN+rVV10 by independent particles, moved to HSE06's gap, without excitons, local fields, phonons or spin–orbit coupling", "program": "dft", "known_error": "In our tests on 54 crystals with direct gaps over 1.2 eV, it missed the refractive index measured below the gap by 3% on average, while Abbe numbers were about a quarter too high, and absorption near the edge was often only half the measured."}, "notes": ["Local fields would lower the index and the absorption most for light polarised perpendicular to its layers. In our tests on four layered semiconductors, that index less the one within the layers was 0.2 to 0.6 too high, so a large birefringence may be half the real one, and a small one many times too small or of the wrong sign. If p, d or f levels of Te form a band edge, spin–orbit coupling mixes them, which can brighten a weak or forbidden transition, though not one that parity forbids, and can shrink the spread between polarisations.", "The onsets share the error of HSE06's gap. In our tests on 150 semiconductors to which it gave 1 to 4 eV, HSE06 missed the measured gap by 0.3 eV on average, and was up to about 1 eV too narrow in ionic ones.", "Coordinates of k are in the reciprocal axes of the conventional cell.", "The remaining notes are on the crystal's structure and ground state.", "The gap in r²SCAN+rVV10 is typically 20 to 30% too narrow, by our tests."], "caution": "Some of these results are doubtful; see the notes after them.", "structure": {"cell": {"a": 17.896, "b": 4.152, "c": 10.808, "beta": 105.94}, "sites": [["In", "4i", 0.1398, 0, 0.4216], ["Ga", "4i", 0.243, 0, 0.2928], ["Ga", "4i", 0.4387, 0, 0.9159], ["Te", "4i", 0.1509, 0, 0.0534], ["Te", "4i", 0.1604, 0, 0.6903], ["Te", "4i", 0.4665, 0, 0.6842]], "relaxed_in": "r²SCAN+rVV10", "starting_structure": "a calculated one, made by putting other elements into a structure from the Materials Project or the Crystallography Open Database and relaxing it with the learned potential PET-OMat"}, "values": {"refractive_index_at_long_wavelengths": 3.02, "electronic_permittivity": 9.11, "refractive_index_at_589_nm": 3.51, "refractive_index_at_589_nm_by_polarisation": {"perpendicular to the bc plane": 3.45, "along b": 3.49, "along c": 3.61}, "birefringence_at_long_wavelengths": 0.032, "birefringence_at_589_nm": 0.159, "abbe_number": null, "onset_of_direct_absorption_at_1_per_μm_eV": 1.75, "onset_above_band_gap_eV": 0.13, "onset_of_direct_absorption_at_10_per_μm_eV": 2.47, "direct_absorption_at_589_nm_per_μm": 4.5, "efficiency_of_an_ideal_solar_cell_0.5_μm_thick_by_direct_absorption_percent": 26.1}, "ground_state": {"method": "r²SCAN+rVV10", "program": "dft", "energy_above_hull_meV_per_atom": 18, "magnetic_order": "none"}, "notes_on_the_results": {"notes": ["Every transition is moved up by 0.36 eV, which makes the least direct gap 1.63 eV, as in HSE06. That is also its band gap, to within 0.02 eV.", "The transition across r²SCAN+rVV10's least direct gap, at a point near k = (0.97, 0, −0.3), is weak: its Kane energy 2|p|²/m is 0.56 eV, as a mean over polarisations. The first transition at that point whose mean Kane energy is 1 eV or more lies 0.26 eV higher.", "Some polarisation reaches 1 per μm at 1.65 eV, and at 2.13 eV all of them do, a spread of 0.48 eV. The first polarisation lies at 15° from a and the last along b, 90° apart.", "Up to 9 eV, the mean ε₂, smoothed, has a peak of 16 at 4.2 eV.", "Light of 589 nm lies above the direct gap, so the index there is the real part of a complex one, which we haven't tested and which can change fast with the wavelength. The mean index rises by 0.2830 from 656 to 486 nm, for an Abbe number of 8.9, which doesn't count, since the crystal absorbs at or near those wavelengths.", "Sunlight (AM1.5G) offers 24.9 mA/cm² above the band gap of 1.62 eV, of which a film 500 nm thick on a mirror, with no reflection at its front, absorbs 21.6. With only the radiative loss of a perfect absorber with that gap, a film's efficiency would be 26.1%.", "Spin–orbit coupling, which is left out, narrows the least direct gap by 0.08 eV, and may move the onsets by as much."]}, "run_times": {"this_property": ["HSE06 single point with band energies (12 atoms, 60 k-points, bands at 7 k-points): 45 s on 32 vCPUs (Intel Xeon).", "r²SCAN+rVV10 single point with independent-particle optics, 2 runs (12 atoms, 60 k-points): 52 s (1 k-point for the optics, 20 empty bands) and 17 min (67 empty bands) on 4 vCPUs (AMD EPYC).", "Together these used 95 vCPU-minutes."]}}